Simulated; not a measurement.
{"formula": "Y5GaSe4", "space_group": "I4/m", "property": "optical response and colour of a metal", "method": {"name": "r²SCAN", "program": "dft", "known_error": "In our tests on 21 metals, its reflectance near 633 nm missed the measured one by 4 percentage points in the median, but by 19 to 28 in copper, TiN and AuAl₂, and in an earlier test by 38 in VN."}, "notes": ["The spectrum is that of independent particles, without local fields or spin–orbit coupling. The free electrons' damping isn't calculated, but taken as 0.1 eV. The transitions between bands are smeared by 0.1 eV, and their lifetimes, which would smooth peaks and dips, are left out.", "A reflectance is a flat surface's at normal incidence, and the colour is that of its mirror reflection in daylight. They and ε are means over polarisations. The film is free-standing and has that mean ε, and the sunlight is AM1.5G. The sphere is far smaller than the wavelength, and a value for a range is a mean over photon energy.", "The lowest plasmon is taken as the first energy at which ε₁ rises through zero with an ε₂ under 2, or under 5 if that zero is sharp. The strongest peak of energy loss can lie far higher. Over 8 eV ε₁ often grazes zero, so the plasmon can be many eV wide, and another zero could have counted. Its energy hasn't been tested against measurement."], "values": {"unscreened_plasma_energy_of_free_electrons_eV": 3.77, "least_unscreened_plasma_energy_over_polarisations_eV": 3.57, "polarisation_of_plasmon_and_onset": "along c", "lowest_plasmon_eV": 16.18, "interband_onset_eV": null, "reflectance_percent": {"450 nm": 31, "550 nm": 32, "633 nm": 36, "650 nm": 38}, "permittivity_at_633_nm": {"ε1": 1.1, "ε2": 8.2}, "interband_ε2": {"0.5 eV": 28, "0.75 eV": 10, "1 eV": 6.0, "1.25 eV": 7.8, "1.5 eV": 11, "2 eV": 7.8, "3 eV": 6.4, "5 eV": 5.8}, "colour_CIELAB": {"L*": 64, "a*": 3, "b*": 2, "C*": 4}, "sunlight_absorbed_by_an_opaque_piece_percent": 57, "daylight_through_a_10_nm_film_percent": 50, "width_of_hyperbolic_range_eV": 0.0, "absorption_of_a_small_sphere_in_water_um2_per_um3": {"400 to 700 nm": 22, "700 to 1350 nm": 13}, "mean_interband_ε2_from_800_to_2500_nm": 10}, "structure": {"cell": {"a": 9.196, "c": 5.784}, "sites": [["Y", "2a", 0, 0, 0], ["Y", "8h", 0.2087, 0.4029, 0], ["Ga", "2b", 0, 0, 0.5], ["Se", "8h", 0.0971, 0.6974, 0]], "relaxed_in": "r²SCAN", "starting_structure": "a calculated one from the Alexandria database"}, "ground_state": {"method": "r²SCAN", "program": "dft", "energy_above_hull_meV_per_atom": 0, "magnetic_order": "none"}, "notes_on_the_results": {"notes": ["The free electrons' plasma energy is 3.77 eV (3.6 across c and 4.2 along c). The plasmon is given for light polarised along c, where the crystal conducts best. That polarisation's ε₁ first rises through zero at 1.18 eV, but with an ε₂ of 7.8 that is too damped to count as a plasmon. The lowest zero that is sharp, or has little loss, is the plasmon at 16.18 eV.", "Up to 8 eV, the mean ε₂ of the transitions between bands has a local peak of 11 at 1.6 eV. For light polarised along c, the ε₂ of the transitions between bands is already over 1 at 0.3 eV, the lowest energy that is looked at, so no onset is given. A clear window, in which it stays under 1 just above the plasmon, is looked for only where the plasmon lies under 5 eV.", "Between 0.5 and 5 eV, a small sphere of it in water absorbs with its most prominent peak at 3.32 eV, where its cross-section for each volume is 33 μm² per μm³ and ε is 1.6 + 5.7i for the polarisation that absorbs most. The sphere's plasmon needs ε₁ near −3.5 and a small ε₂.", "From 7.29 eV to 7.43 eV, ε₁ is negative for one polarisation and positive for another. But to count as hyperbolic it has to be larger in size than ε₂ in both, and no such range is 0.05 eV wide. Within that stretch it comes nearest at 7.35 eV, where ε is 0.24 + 7.1i across c and −0.29 + 7.3i along c."]}, "run_times": {"this_property": ["r²SCAN single point with independent-particle optics (10 atoms, 256 k-points, 94 empty bands, k·p interpolation between the k-points): 46 min on 4 vCPUs (AMD EPYC)."]}}